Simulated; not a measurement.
{"formula": "Ce2H2ICl3", "space_group": "P3m1", "property": "Bader charges", "method": {"name": "r²SCAN+rVV10, with Bader's analysis of the density", "program": "our DFT code", "known_error": "In our tests on over 100 crystals, our DFT code's and VASP's mean charges of an element differed by 0.01 e in the median, and by about 0.3 e at most, in perchlorates, where our DFT code's match a calculation with all the electrons."}, "notes": ["Sites are numbered by element in the order of the structure's list, and are given only where an element's atoms differ by 0.05 e or more.", "A Bader charge is not an oxidation state: in a salt it's usually smaller, and in an alloy it also counts how the atoms share the space.", "Our own script averages the atoms' charges, and gives any maximum of the density on a bond between two like atoms of a non-metal or metalloid to those atoms.", "The values leave out spin–orbit coupling.", "The remaining notes are on the crystal's structure and ground state.", "r²SCAN leaves the 4f electron of trivalent Ce at the Fermi level, which can make an insulator a metal. A partly filled 4f shell has several states in r²SCAN, and a calculation can end in one that is up to 0.1 eV per atom above the lowest.", "Beside the open 4f shell of trivalent Ce, Eu or Yb, the gap in r²SCAN+rVV10 usually opens at the 4f levels, and was 4 to 8 times too narrow in our tests on five oxides.", "r²SCAN+rVV10 can choose the wrong magnetic order, or give one to a crystal that really has none."], "caution": "The crystal's structure or ground state is in some doubt; see the notes after the results.", "structure": {"cell": {"a": 4.021, "c": 13.504}, "sites": [["Ce", "1a", 0, 0, 0], ["Ce", "1a", 0, 0, 0.4694], ["H", "1b", "1/3", "2/3", 0.4694], ["H", "1c", "2/3", "1/3", 0.9956], ["I", "1b", "1/3", "2/3", 0.8349], ["Cl", "1b", "1/3", "2/3", 0.1279], ["Cl", "1c", "2/3", "1/3", 0.3397], ["Cl", "1c", "2/3", "1/3", 0.5991]], "relaxed_in": "r²SCAN+rVV10", "starting_structure": "a calculated one from the Open Quantum Materials Database"}, "values": {"mean_charges_e": {"Ce": 1.93, "H": -0.59, "I": -0.56, "Cl": -0.71}, "charges_of_unlike_sites_e": {"Ce1": 1.87, "Ce2": 1.98}, "mean_basin_volumes_Å3": {"Ce": 19.2, "H": 8.1, "I": 41.8, "Cl": 30.7}}, "ground_state": {"method": "r²SCAN+rVV10", "program": "our DFT code", "energy_above_hull_meV_per_atom": 4, "magnetic_order": "ferromagnetic", "kind_of_order_is_decided_in_this_method": false}, "notes_on_the_results": {"notes": ["The remaining notes are on the crystal's structure and ground state.", "The magnetic order is undecided, since no other order was obtained on this structure.", "A distortion to a lower symmetry shifts atoms by up to 0.01 Å, which is averaged out in the structure that is given."]}, "run_times": {"this_property": ["Our DFT code, r²SCAN+rVV10 single point with Bader charges, with its SCF unconverged (32 atoms, 72 k-points, spin-polarised): 2.0 h on 16 vCPUs (Intel Xeon).", "Our DFT code, r²SCAN+rVV10 single point with Bader charges (32 atoms, 72 k-points, spin-polarised): 77 min on 32 vCPUs (Intel Xeon).", "Together these used 73 vCPU-hours."]}}